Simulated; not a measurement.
{"formula": "YSc2MgPt4", "space_group": "R-3m", "property": "Bader charges", "method": {"name": "r²SCAN, with Bader's analysis of the density", "program": "our DFT code", "known_error": "In our tests on over 100 crystals, our DFT code's and VASP's mean charges of an element differed by 0.01 e in the median, and by about 0.3 e at most, in perchlorates, where our DFT code's match a calculation with all the electrons."}, "notes": ["Sites are numbered by element in the order of the structure's list, and are given only where an element's atoms differ by 0.05 e or more.", "A Bader charge is not an oxidation state: in a salt it's usually smaller, and in an alloy it also counts how the atoms share the space.", "Our own script averages the atoms' charges, and gives any maximum of the density on a bond between two like atoms of a non-metal or metalloid to those atoms.", "Electrons between the atoms, as in an electride, count as an atom's unless the density has a maximum there.", "The values leave out spin–orbit coupling."], "values": {"mean_charges_e": {"Y": 1.78, "Sc": 1.66, "Mg": 1.62, "Pt": -1.68}, "charges_of_unlike_sites_e": {"Pt1": -1.63, "Pt2": -1.74}, "mean_basin_volumes_Å3": {"Y": 14.1, "Sc": 10.3, "Mg": 5.3, "Pt": 26.6}}, "structure": {"cell": {"a": 4.596, "c": 23.973}, "sites": [["Y", "3a", 0, 0, 0], ["Sc", "6c", 0, 0, 0.2426], ["Mg", "3b", 0, 0, 0.5], ["Pt", "6c", 0, 0, 0.1256], ["Pt", "6c", 0, 0, 0.3885]], "relaxed_in": "r²SCAN", "starting_structure": "a calculated one from the Alexandria database"}, "ground_state": {"method": "r²SCAN", "program": "our DFT code", "energy_above_hull_meV_per_atom": 57, "magnetic_order": "none"}, "run_times": {"this_property": ["Our DFT code, r²SCAN single point with Bader charges (8 atoms, 784 k-points): 24 s on 4 vCPUs (AMD EPYC)."]}}